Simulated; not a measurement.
{"formula": "Mg3NiAl3Ge2", "space_group": "P-62m", "property": "orbital make-up of the electronic states", "method": {"name": "r²SCAN, with Löwdin's projections of the states", "program": "our DFT code", "known_error": "In our tests on 61 crystals, our DFT code and VASP agreed within 0.05 eV on a centre and 1 point on a share nine times in ten, but another choice of orbitals often changes a share by 10 to 60% of itself, and typically moves a centre by 0.1 eV, or by 0.3 for an early metal's d and 0.7 for a metal's p."}, "notes": ["Our DFT code projects the states on free atoms' orbitals, made orthogonal by Löwdin's method, and our own script averages over energy, so counts and shares are approximate.", "A shell's centre is the mean energy of the middle 80% of its filled states, over all its element's atoms, and its marks are the means around their 10% and 90% points. Its count includes its share of the bonds, so a formally empty shell has one too.", "Energies are from the Fermi level, and states are counted down to −12 eV, or −17 for Al 3p, Ge 4s and Ge 4p. A shell may have gaps between its marks, so its centre is a mean and needn't be a level. Weight in a distant band can pull a mark far out, and the centre too.", "Densities of states are of both spins, and are converged to about 5%, except beside narrow peaks and in dips. Those at the Fermi level are averaged over about 0.1 eV, so beside a steep edge they take in its tail.", "The rest of the states lies in shells that aren't named, such as most elements' outer s, or in no orbital, as between the atoms. Most metals' empty p shells aren't projected on, so their neighbours' counts and shares take in part of that weight."], "values": {"filled_shells": {"Ni 3d": {"electrons_per_atom": 9.0, "centre_eV": -2.25, "lower_mark_eV": -3.3, "upper_mark_eV": -1.5}, "Al 3p": {"electrons_per_atom": 2.5, "centre_eV": -3.9, "lower_mark_eV": -8.9, "upper_mark_eV": -0.8}, "Ge 4s": {"electrons_per_atom": 1.5, "centre_eV": -8.68, "lower_mark_eV": -10.7, "upper_mark_eV": -3.4}, "Ge 4p": {"electrons_per_atom": 3.7, "centre_eV": -2.99, "lower_mark_eV": -6.2, "upper_mark_eV": -0.6}}, "states_at_the_fermi_level_per_eV_per_atom": 0.17, "mean_states_per_eV_per_atom_in_ranges_from_the_fermi_level": {"−1.5 to 0 eV": 0.38, "−0.3 to 0 eV": 0.23, "0 to 0.3 eV": 0.14, "0 to 1.5 eV": 0.25}, "shares_at_the_fermi_level_percent": {"Ge 4p": 47, "Al 3p": 30, "Ni 3d": 4, "Ge 4s": 1, "the rest": 18}, "states_at_the_fermi_level_per_eV_per_atom_of_its_element": {"Ni 3d": 0.068, "Al 3p": 0.15, "Ge 4s": 0.008, "Ge 4p": 0.36}}, "structure": {"cell": {"a": 6.709, "c": 3.88}, "sites": [["Mg", "3f", 0.3938, 0, 0], ["Ni", "1a", 0, 0, 0], ["Al", "3g", 0.7641, 0, 0.5], ["Ge", "2d", "1/3", "2/3", 0.5]], "relaxed_in": "r²SCAN", "starting_structure": "a calculated one from the Alexandria database"}, "ground_state": {"method": "r²SCAN", "program": "our DFT code", "energy_above_hull_meV_per_atom": 67, "magnetic_order": "none"}, "notes_on_the_results": {"notes": ["Within 1.5 eV of the Fermi level the density of states, per eV and atom and averaged over about 0.1 eV, is highest (0.60) at the lower end of that range. Within 1.5 eV of the Fermi level it is lowest (0.13) at +0.30 eV."]}, "run_times": {"this_property": ["Our DFT code, r²SCAN single point with density of states (9 atoms, 324 k-points, 2,448-point k-mesh for the density of states): 19 s on 16 vCPUs (AMD EPYC)."]}}